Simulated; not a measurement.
{"series": "Ions by the loss of L from InCl2L (L neutral), in the gas", "what_changes": "the ligand L", "about": "These values are gathered from the members' own records, and the series may have further members that aren't given here. A pair of members is compared in the methods that have both. The methods disagree on it if two put it in opposite orders, each by more than any stated margin, and it's otherwise too close to tell if one is within that margin. Signs are counted likewise. A percentage is null where the mean size is within the margin. Agreement between methods doesn't show that they're right.", "quantities": [{"quantity": "the threshold at 0 K of dissociative ionisation, in eV", "methods_and_checks": ["A threshold is the least energy that an electron has to bring for the parts at rest, with no barrier or resonance calculated, and a negative one means that the step gives out energy. Single points in PySCF, in a triple-zeta basis with diffuse functions (quadruple zeta for CCSD(T)), on ωB97X-D3(BJ) structures, with a shared spin–orbit shift and, unless the value is vertical, zero-point energy. A member may never have been made. Each ion has the lowest form that any start reached. Other isomers weren't searched for, and may lie lower. The check that follows covers only the members that are marked as within it. On 16 measured thresholds of dissociative ionisation (of halomethanes, three hydrides and three carbonyls), ωB97M-V is off by a mean of 0.25 eV (2.1%), which passes the limit of 3% that was set beforehand, as do its trends."], "members": [{"member": "e⁻ + InCl2(PH3) → InCl2⁺ + PH3 + 2 e⁻ (L = PH3, phosphine)", "ωB97M-V": 8.52, "PBE0-D3(BJ)": 8.62, "r²SCAN-D4": 8.72, "B2GP-PLYP-D3(BJ)": 8.62, "CCSD(T)": 8.55}, {"member": "e⁻ + InCl2(AsH3) → InCl2⁺ + AsH3 + 2 e⁻ (L = AsH3, arsine)", "ωB97M-V": 8.44, "PBE0-D3(BJ)": 8.53, "r²SCAN-D4": 8.61, "B2GP-PLYP-D3(BJ)": 8.55, "CCSD(T)": 8.45}, {"member": "e⁻ + InCl2(NH3) → InCl2⁺ + NH3 + 2 e⁻ (L = NH3, ammine)", "ωB97M-V": 8.99, "PBE0-D3(BJ)": 9.02, "r²SCAN-D4": 9.15, "B2GP-PLYP-D3(BJ)": 9.0, "CCSD(T)": 9.01}, {"member": "e⁻ + InCl2(NMe3) → InCl2⁺ + NMe3 + 2 e⁻ (L = NMe3, trimethylamine)", "ωB97M-V": 9.25, "PBE0-D3(BJ)": 9.24, "r²SCAN-D4": 9.38, "B2GP-PLYP-D3(BJ)": 9.34, "CCSD(T)": 9.34}, {"member": "e⁻ + InCl2(OH2) → InCl2⁺ + H2O + 2 e⁻ (L = OH2, aqua)", "ωB97M-V": 8.73, "PBE0-D3(BJ)": 8.73, "r²SCAN-D4": 8.9, "B2GP-PLYP-D3(BJ)": 8.72, "CCSD(T)": 8.73}], "agreement": {"margin": 0.05, "all methods": {"on_each_member's_sign": {"agree": 5, "disagree": 0}, "on_each_pair's_order": {"agree": 10, "disagree": 0}}, "PBE0-D3(BJ) against ωB97M-V": {"on_each_member's_sign": {"agree": 5, "disagree": 0}, "on_each_pair's_order": {"agree": 10, "disagree": 0}, "mean_difference": 0.042, "mean_absolute_difference_as_percent_of_the_mean_size": 0.5, "mean_absolute_difference_in_changes_between_members_as_percent_of_their_mean_size": 14.8}, "r²SCAN-D4 against ωB97M-V": {"on_each_member's_sign": {"agree": 5, "disagree": 0}, "on_each_pair's_order": {"agree": 10, "disagree": 0}, "mean_difference": 0.166, "mean_absolute_difference_as_percent_of_the_mean_size": 1.9, "mean_absolute_difference_in_changes_between_members_as_percent_of_their_mean_size": 7.2}, "B2GP-PLYP-D3(BJ) against ωB97M-V": {"on_each_member's_sign": {"agree": 5, "disagree": 0}, "on_each_pair's_order": {"agree": 10, "disagree": 0}, "mean_difference": 0.06, "mean_absolute_difference_as_percent_of_the_mean_size": 0.7, "mean_absolute_difference_in_changes_between_members_as_percent_of_their_mean_size": 15.8}, "CCSD(T) against ωB97M-V": {"on_each_member's_sign": {"agree": 5, "disagree": 0}, "on_each_pair's_order": {"agree": 10, "disagree": 0}, "mean_difference": 0.03, "mean_absolute_difference_as_percent_of_the_mean_size": 0.3, "mean_absolute_difference_in_changes_between_members_as_percent_of_their_mean_size": 9.6}}}, {"quantity": "the threshold at 0 K of dissociative attachment, with the electron on what remains, in eV", "methods_and_checks": ["A threshold is the least energy that an electron has to bring for the parts at rest, with no barrier or resonance calculated, and a negative one means that the step gives out energy. Single points in PySCF, in a triple-zeta basis with diffuse functions (quadruple zeta for CCSD(T)), on ωB97X-D3(BJ) structures, with a shared spin–orbit shift and, unless the value is vertical, zero-point energy. A member may never have been made. Each ion has the lowest form that any start reached. Other isomers weren't searched for, and may lie lower. Thresholds of attachment aren't checked against measurements."], "members": [{"member": "e⁻ + InCl2(PH3) → InCl2⁻ + PH3 (L = PH3, phosphine)", "ωB97M-V": -2.88, "PBE0-D3(BJ)": -2.73, "r²SCAN-D4": -2.72, "B2GP-PLYP-D3(BJ)": -2.85, "CCSD(T)": -2.93}, {"member": "e⁻ + InCl2(AsH3) → InCl2⁻ + AsH3 (L = AsH3, arsine)", "ωB97M-V": -2.96, "PBE0-D3(BJ)": -2.83, "r²SCAN-D4": -2.83, "B2GP-PLYP-D3(BJ)": -2.92, "CCSD(T)": -3.02}, {"member": "e⁻ + InCl2(NH3) → InCl2⁻ + NH3 (L = NH3, ammine)", "ωB97M-V": -2.41, "PBE0-D3(BJ)": -2.33, "r²SCAN-D4": -2.28, "B2GP-PLYP-D3(BJ)": -2.47, "CCSD(T)": -2.47}, {"member": "e⁻ + InCl2(NMe3) → InCl2⁻ + NMe3 (L = NMe3, trimethylamine)", "ωB97M-V": -2.15, "PBE0-D3(BJ)": -2.11, "r²SCAN-D4": -2.05, "B2GP-PLYP-D3(BJ)": -2.14, "CCSD(T)": -2.14}, {"member": "e⁻ + InCl2(OH2) → InCl2⁻ + H2O (L = OH2, aqua)", "ωB97M-V": -2.67, "PBE0-D3(BJ)": -2.62, "r²SCAN-D4": -2.54, "B2GP-PLYP-D3(BJ)": -2.76, "CCSD(T)": -2.75}], "agreement": {"margin": 0.05, "all methods": {"on_each_member's_sign": {"agree": 5, "disagree": 0}, "on_each_pair's_order": {"agree": 10, "disagree": 0}}, "PBE0-D3(BJ) against ωB97M-V": {"on_each_member's_sign": {"agree": 5, "disagree": 0}, "on_each_pair's_order": {"agree": 10, "disagree": 0}, "mean_difference": 0.09, "mean_absolute_difference_as_percent_of_the_mean_size": 3.4, "mean_absolute_difference_in_changes_between_members_as_percent_of_their_mean_size": 14.4}, "r²SCAN-D4 against ωB97M-V": {"on_each_member's_sign": {"agree": 5, "disagree": 0}, "on_each_pair's_order": {"agree": 10, "disagree": 0}, "mean_difference": 0.13, "mean_absolute_difference_as_percent_of_the_mean_size": 5.0, "mean_absolute_difference_in_changes_between_members_as_percent_of_their_mean_size": 5.7}, "B2GP-PLYP-D3(BJ) against ωB97M-V": {"on_each_member's_sign": {"agree": 5, "disagree": 0}, "on_each_pair's_order": {"agree": 10, "disagree": 0}, "mean_difference": -0.014, "mean_absolute_difference_as_percent_of_the_mean_size": 1.8, "mean_absolute_difference_in_changes_between_members_as_percent_of_their_mean_size": 16.7}, "CCSD(T) against ωB97M-V": {"on_each_member's_sign": {"agree": 5, "disagree": 0}, "on_each_pair's_order": {"agree": 10, "disagree": 0}, "mean_difference": -0.048, "mean_absolute_difference_as_percent_of_the_mean_size": 2.0, "mean_absolute_difference_in_changes_between_members_as_percent_of_their_mean_size": 9.1}}}]}